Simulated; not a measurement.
{"step": "TaBr5* + SiI3* → TaBr4* + SiBrI3*", "face": "TaSi₂(10-12)", "about": "Part of a network of reactions for the thermal atomic layer deposition of TaSi2 on itself. The slab was cut from the crystal at rev-vdW-DF2's lattice (a = 4.800, c = 6.586 Å), and is 7.6 Å thick, with its lowest 52% of atoms held and Si outermost. In rev-vdW-DF2 it had the lowest surface energy of 24 endings of 6 low-index faces that aren't polar, each in its smallest cell, at chemical potentials midway between those of the film's equilibria with its two neighbouring solids. In rev-vdW-DF2's tests of this slab with Cl, CO and an adatom, a finer k-mesh than the energies' moved an energy of adsorption by up to 0.009 eV (0.6%), a wider cell (where the site was the same) by 0.01 eV (0.7%), and more held layers by 0.06 eV (3.8%), where the percentages are of those energies' mean size.", "method": "Plane-wave PAW DFT in our DFT code. rev-vdW-DF2 made the structures and vibrations, from starts that learned potentials proposed, and r²SCAN+rVV10, optB88-vdW and RPBE are single points on those structures. optB88-vdW is close kin to rev-vdW-DF2, so their agreement shows little, and RPBE has no dispersion, so it binds large fragments too weakly. A star marks what is adsorbed. Each fragment is alone in its cell on a clean face, where a film that grows is crowded and rough. Energies are electronic, with no zero-point energy unless they say so. The slab is Ta36Si80, with its lowest 60 atoms held, in a cell of 2.04 nm² by 25 Å, with a dipole correction. Its k-mesh is 2×2 shifted for structures and 2×2 shifted for energies, which are extrapolated from a Gaussian smearing of 0.2 eV. Each energy had a search for lower electronic states. rev-vdW-DF2's also tested for a magnet, and the other methods have spin only where it found one. Wavenumbers are with the slab held still, so by the reduced mass the stretch of a bond to one of its atoms is too low, by up to about half where that atom is much the lighter. Reactants and products are each at their lowest found, and apart, from runs that aren't among those timed here. For a metal complex that any cycle doses, a whole silane, H2, O2, O3 and N2O, that is only among the forms in which it lands from the gas. Atoms count as bonded within 1.22 times the sum of their covalent radii plus 0.1 Å, and hollows of different stacking aren't told apart.", "search": "The learned potential PET-MAD began 36 scans and 80 guesses with the bonds half made, and refined the lowest, which it also tried at 24 other places. Another learned potential climbed from 32 copies of the lowest tops. DFT tried 2 of the lowest paths, and a lower one may exist. Moves between sites and conformers are taken to be faster than the step. One calculator jumped between all these structures, which is the likely cause of any warning on its trajectory's energy.", "known_errors": ["Against 15 barriers of small molecules on Ru, Rh, Ir and NiAl, derived from measurements (three are those of functionals that match molecular beams, one of them RPBE), the mean absolute error was 0.41 eV (46% of the mean size) in rev-vdW-DF2, 0.50 (55%) in r²SCAN+rVV10, 0.35 (39%) in optB88-vdW and 0.16 (18%) in RPBE. On average rev-vdW-DF2 put the 7 from the gas 0.56 eV (77%) too low, the 5 splittings on the surface 0.29 eV (31%) too low and the 3 recombinations 0.28 eV (22%) too high. In rev-vdW-DF2, 29 differences between them of over 0.2 eV (0.87 on average) were 58% off, and 86% had the right sign. So rev-vdW-DF2 missed our pass mark (0.2 eV and 25%, with differences under 50% off and 85% right in sign). RPBE met it. Trends between faces are barely tested. No measured case had a halogen, a precursor or a large ligand, or was on Mo or a silicide.", "In all 26 whole reactions that were checked against tabulated enthalpies (of metal halides, carbonyls and RuO₄), all four methods put the way from the gaseous precursor to the film too far uphill, by a mean 1.6 to 1.9 eV a molecule (47% to 57% of the mean size). Their spread doesn't show this error, and how it's shared among the steps is unknown.", "A random 162 steps were searched again on PET-MAD alone, about three times as hard and from another seed. In rev-vdW-DF2 its top was over 0.1 eV lower (about 14% of a typical barrier) in 24, and that much higher in 11. Only 10 of the lower ones were converged saddles that lead to the products, and those were at most 0.5 eV lower.", "As a test of the program alone, VASP made r²SCAN+rVV10 single points on the same structures for 1099 steps of smaller fragments without spin. Its barriers differed from our DFT code's by a mean 0.004 eV (0.6% of their mean size), and by at most 0.03."], "outcome": "On the lowest proposed path DFT couldn't converge this step's saddle, so the barrier is only an estimate, which may be too high or too low. The top is no stationary point: DFT relaxed it with its reacting coordinates held where PET-MAD's path was highest, and with springs on any other bond within the adsorbate that was about to part. ", "reaction_energy_eV": {"rev-vdW-DF2": 0.69, "r²SCAN+rVV10": 0.61, "optB88-vdW": 0.65, "RPBE": 0.34, "range": "0.35 eV, 61% of their mean size (0.08 eV without RPBE)", "signs": "agree"}, "in_rev-vdW-DF2": {"apart": {"TaBr5*": "Ta to 4 Si and 2 Ta; Br to 1 Si (×2); Br to 1 Ta (×2)", "SiI3*": "Si to 1 Ta; I to 1 Si and 1 Ta", "TaBr4*": "Ta to 5 Si and 2 Ta; Br to 1 Si (×2); Br to 1 Ta (×2)", "SiBrI3*": "I to 1 Si and 1 Ta"}, "at_the_top": {"bonds_to_the_slab_Å": {"Ta1–Si(s)": [2.54, 3.06, 3.16], "Ta1–Ta(s)": [2.87, 2.89], "Br2–Si(s)": [2.49], "Br2–Ta(s)": [2.85], "Br3–Si(s)": [2.48], "Br4–Ta(s)": [2.85], "Br5–Si(s)": [2.42], "Br5–Ta(s)": [2.73], "Si8–Si(s)": [2.38], "I10–Ta(s)": [2.97]}, "own_bonds_Å": {"Ta1–Br2": 2.78, "Ta1–Br3": 2.84, "Ta1–Br4": 2.61, "Ta1–Br6": 2.54, "I7–Si8": 2.48, "Si8–I9": 2.51, "Si8–I10": 2.66}, "bader_charge_e": -1.58, "bader_charges_e": {"Ta1": 1.3, "Br2": -0.51, "Br3": -0.54, "Br4": -0.48, "Br5": -0.53, "Br6": -0.52, "I7": -0.39, "Si8": 0.85, "I9": -0.39, "I10": -0.36}, "work_function_eV": {"clean": 4.95, "with_it": 5.04}, "d_band_centre_of_the_bonded_atoms_when_clean_eV": 0.62, "largest_move_of_a_slab_atom_Å": 0.31, "wavenumbers_cm-1": "12 26 29 34 39 42 48 55 57 60 62 68 70 77 92 93 96 103 108 120 125 129 149 153 156 180 211 218 336 375", "structure_Å": "Ta1 0.00 0.00 1.40; Br2 -0.57 2.72 1.33; Br3 -2.71 0.25 2.20; Br4 0.96 -2.32 2.11; Br5 3.10 1.91 1.67; Br6 0.71 0.63 3.75; I7 3.94 4.75 4.21; Si8 5.44 4.05 2.36; I9 6.94 2.17 3.07; I10 7.17 6.06 2.22; Ta(s) -0.36 1.32 -1.15; Ta(s) 1.08 -1.68 -0.67; Si(s) -2.56 0.16 -0.27; Si(s) -1.35 -2.51 0.02; Si(s) 1.96 0.67 -0.07; Si(s) 0.60 3.90 -0.52; Ta(s) 4.26 1.94 -0.81; Si(s) 5.16 4.28 0.00; Ta(s) 7.52 5.56 -0.69"}}, "notes": ["SiBrI3* is taken as it lands from the gas, with no full bond from its Si to the slab. A form with one may be much lower, and may be the one in which it lands on another face.", "Whatever has over nine atoms other than H is in a wider cell than the rest. Each energy is taken against its own cell's clean slab."], "run_times": ["a search for a fragment's poses with the learned potential PET-MAD (122 atoms): 1,544 s on 16 vCPUs (AMD EPYC).", "a search for a step's saddles with the learned potential PET-MAD (126 atoms): 4,127 s on 16 vCPUs (AMD EPYC).", "rev-vdW-DF2 search for a saddle and its ends in our DFT code, with the learned potential PET-MAD choosing the steps, 2 runs (126 atoms): 567 to 3,580 s each on 16 vCPUs (AMD EPYC, Intel Xeon).", "rev-vdW-DF2 relaxation of a slab in our DFT code (116 atoms): 125 s on 16 vCPUs (AMD EPYC).", "rev-vdW-DF2 single point on a slab in our DFT code, with a search for lower electronic states, 3 runs (116 to 126 atoms): 76 to 375 s each on 16 vCPUs (AMD EPYC).", "r²SCAN+rVV10 single point on a slab in our DFT code, with a search for lower electronic states, 2 runs (116 to 126 atoms): 222 to 307 s each on 16 vCPUs (AMD EPYC).", "optB88-vdW single point on a slab in our DFT code, with a search for lower electronic states, 2 runs (116 to 126 atoms): 67 to 83 s each on 16 vCPUs (AMD EPYC).", "RPBE single point on a slab in our DFT code, with a search for lower electronic states, 2 runs (116 to 126 atoms): 66 to 68 s each on 16 vCPUs (AMD EPYC).", "searches for saddles and their ends with a learned potential, and not DFT (126 atoms): 36 s on one shared H100.", "rev-vdW-DF2 force constants of an adsorbate by finite differences in our DFT code, 2 runs (126 atoms): 991 to 1,276 s each on 16 vCPUs (AMD EPYC, Intel Xeon)."]}